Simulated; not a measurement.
{"formula": "Ru5Si3", "space_group": "Pbam", "property": "surface energy and work function", "of": {"face": "(0 1 0)", "terminations": ["Ru, with Si at 0.26 Å beneath it as cut", "RuSi, with Ru at 1.07 Å beneath it as cut"]}, "method": {"name": "r²SCAN on a slab", "program": "dft", "known_error": "In our r²SCAN tests, work functions were 0.2 eV too low on average and up to 0.7 (37 faces of 16 crystals), and five elements' mean surface energies within 21% of measurement; compounds' are untested."}, "notes": ["The surface stress is rough: in our test on one face of a metal, it went from 0.8 to 1.9 N/m with the mesh and the thickness.", "The cut breaks 33.3 Ru–Si (2.37 to 2.63 Å) and 23.8 Ru–Ru (2.75 to 2.87 Å) bonds per nm², for the two new faces together.", "The slab's two sides differ, so its energy and stress are their means, and any pair of numbers is in the order of the terminations.", "The slab is bare and stoichiometric. A learned potential (PET-OMat) chose its cut and starting positions, from which r²SCAN relaxed it, with its middle held. A reconstruction may have been missed, and no other thickness was tried."], "caution": "The crystal's structure or ground state is in some doubt; see the notes after the results.", "values": {"mean_surface_energy_J_per_m2": 2.37, "work_function_eV": [4.63, 4.51], "mean_tensile_surface_stress_averaged_over_directions_N_per_m": 2.6, "outer_atoms_move_out_from_slab_middle_A": [{"Ru": -0.34}, {"Ru": -0.11, "Si": -0.02}]}, "structure": {"cell": {"a": 5.234, "b": 9.784, "c": 4.018}, "sites": [["Ru", "2a", 0, 0, 0], ["Ru", "4g", 0.1579, 0.2731, 0], ["Ru", "4h", 0.1654, 0.6094, 0.5], ["Si", "2c", 0, 0.5, 0], ["Si", "4h", 0.1302, 0.8636, 0.5]], "relaxed_in": "r²SCAN", "starting_structure": "a calculated one from the Materials Project", "slab": {"atoms": 32, "thickness_A": 19.6, "surface_cell": {"a": 4.02, "b": 5.23, "gamma": 90.0}}}, "ground_state": {"method": "r²SCAN", "program": "dft", "energy_above_hull_meV_per_atom": 38, "magnetic_order": "none"}, "notes_on_the_results": {"notes": ["Another cut of this face gives 2.49 J/m².", "The remaining notes are on the crystal's structure and ground state.", "Learned potentials relaxed some other structures of this formula and put them higher, and DFT didn't calculate them, so one may still be lower."]}, "run_times": {"this_property": ["The learned potential PET-OMat, first guess at the structure, which DFT may not use (16 atoms): 6 s on 4 vCPUs (AMD EPYC).", "The learned potential PET-OMat, screening and relaxations of candidate slabs, 4 runs: from 53 s (at most 112 atoms, 1 face) to 3.6 min (at most 112 atoms, 14 faces) on 16 vCPUs (AMD EPYC), summing to 6.5 min.", "r²SCAN relaxation in a fixed cell, 5 runs (cell with vacuum): from 67 s (32 atoms, 63 k-points, 6 steps) to 1.9 min (64 atoms, 20 k-points, 10 steps) on 16 vCPUs, summing to 7.5 min.", "r²SCAN single point, 10 runs: from 16 s (16 atoms, 1,092 k-points) to 4.7 min (64 atoms, 77 k-points, cell with vacuum) on 16 vCPUs (AMD EPYC), summing to 12 min.", "Together these used 7.0 vCPU-hours.", "These runs were for 5 cuts of its faces together."]}}